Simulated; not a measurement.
{"formula": "FeF4", "space_group": "P2_1/c", "property": "one free layer's structure and bands, and the energy to peel it off the crystal", "method": {"name": "r²SCAN+U+rVV10 (U = 2.5 eV on Fe), with HSE06 for the gap that is marked so", "program": "dft", "known_error": "Layers with moments or a Hubbard U are all but untested against measurement, and in our tests of r²SCAN+rVV10 on others its exfoliation energies lay within the wide scatter of measurements for three crystals and 35% under the one measurement for a fourth, the gaps of 11 monolayers were on average a fifth narrower than tunnelling spectra give on a substrate (which itself narrows them), and the ionisation energies of three dichalcogenides were within 0.15 eV of the usual values on a substrate, so that with the narrow gaps their affinities came out 0.4 to 0.6 eV too large, while wide-gap BN's ionisation energy was 1.5 eV too small. Those tests were all without HSE06."}, "notes": ["X lies along the layer's a, and Y along its b.", "The layer's gap and levels depend on the Hubbard U, and on the program: in our tests on three such layers, two programs' gaps differed by 0.03 to 0.5 eV.", "The layer's values leave out spin–orbit coupling.", "The free layer keeps the order of spins that it has within the crystal, and no other was tried.", "The shortest contact between the crystal's layers is F–F.", "The layer was relaxed with about 14 Å of vacuum between its images, keeping its symmetry, and wasn't tested for distortions or unstable vibrations. Its cell is converged to about 0.3% by its stress, with any steps made between relaxations in fixed cells.", "The space group and the ground state are the bulk crystal's, as are the sizes of the errors in the later notes, though their warnings about the method hold for the layer too.", "The remaining notes are on the crystal's structure and ground state.", "In our tests on five chlorides and bromides, the gap in r²SCAN with a U was up to 1.5 eV too narrow. We have tested no fluoride, whose gap may be several eV too narrow.", "r²SCAN+U+rVV10 can choose the wrong magnetic order, or give one to a crystal that really has none."], "caution": "Some of these results are doubtful; see the notes after them.", "values": {"exfoliation_energy_meV_per_Å2": 14.5, "exfoliation_energy_meV_per_atom": 37, "layer_band_gap_eV": 1.76, "layer_gap_is_direct": false, "layer_least_direct_gap_eV": 1.89, "layer_valence_top_at": "X", "layer_conduction_bottom_at": "Γ", "layer_band_gap_hse06_eV": 3.17, "layer_ionisation_energy_eV": 10.48, "layer_electron_affinity_eV": 8.71, "layer_magnetic_order": "antiferromagnetic", "layer_thickness_between_outermost_nuclei_Å": 2.94, "layer_strain_when_freed_percent": {"least": -4.3, "greatest": 2.6}, "layer_spacing_in_the_crystal_Å": 4.6, "shortest_contact_between_layers_Å": 2.86}, "structure": {"free_layer": {"layer_group_in_its_standard_setting": "pman", "cell": {"a": 4.635, "b": 5.44, "gamma": 90.01}, "columns": ["element", "x", "y", "height_Å", "moment_within_its_sphere_μB"], "atoms": [["Fe", 0.0, 0.0, 0.0, 3.17], ["Fe", 0.5, 0.5, 0.0, -3.17], ["F", 0.1872, 0.0001, -1.471, 0.06], ["F", 0.3128, 0.5, -1.471, -0.06], ["F", 0.7499, 0.25, -0.702, 0.0], ["F", 0.7501, 0.7501, -0.702, 0.0], ["F", 0.2499, 0.2499, 0.702, 0.0], ["F", 0.2501, 0.7499, 0.702, 0.0], ["F", 0.6872, 0.5, 1.471, -0.06], ["F", 0.8127, 0.9999, 1.471, 0.06]], "relaxed_in": "r²SCAN+U+rVV10 (U = 2.5 eV on Fe)"}, "bulk_crystal": {"cell": {"a": 5.21, "b": 4.844, "c": 5.301, "beta": 117.88}, "sites": [["Fe", "2a", 0, 0, 0], ["F", "4e", 0.125, 0.1912, 0.3479], ["F", "4e", 0.3374, 0.644, 0.6275]], "relaxed_in": "r²SCAN+U+rVV10 (U = 2.5 eV on Fe)", "starting_structure": "a calculated one from the Open Quantum Materials Database"}}, "ground_state": {"method": "r²SCAN+U+rVV10", "program": "dft", "energy_above_hull_meV_per_atom": 27, "magnetic_order": "antiferromagnetic"}, "notes_on_the_results": {"notes": ["Where the edges lie is less sure than the gap, since other valleys may come close.", "In HSE06, by the DFT code, at the same positions and without spin–orbit coupling, the layer's gap is 3.17 eV. The crystal's gap in HSE06 is 3.17 eV.", "Its electrons with a Hubbard U keep the orbitals that they fill in the crystal."]}, "run_times": {"this_property": ["r²SCAN+U+rVV10 single point, 8 runs (spin-polarised): from 9 s to 27 s (both of those: 20 atoms, 75 k-points) on 16 vCPUs (AMD EPYC), summing to 2.1 min.", "r²SCAN+U+rVV10 relaxation in a fixed cell, 9 runs (10 atoms, 25 k-points, spin-polarised, cell with vacuum): from 14 s (4 steps) to 28 s (8 steps) on 16 vCPUs (AMD EPYC), summing to 2.9 min.", "r²SCAN+U+rVV10 single point with band energies, 3 runs (10 atoms, 25 k-points, spin-polarised, cell with vacuum): from 26 s (bands at 78 k-points) to 41 s (bands at 102 k-points) on 16 vCPUs (AMD EPYC), summing to 98 s.", "HSE06 single point with band energies, 2 runs (spin-polarised): 59 s (20 atoms, 32 k-points, bands at 4 k-points) and 70 s (10 atoms, 18 k-points, bands at 5 k-points, cell with vacuum) on 16 vCPUs (AMD EPYC).", "Together these used 2.4 vCPU-hours."]}}